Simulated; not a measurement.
{"formula": "YScIn2", "space_group": "P4/mmm", "property": "relaxed structure and formation energy", "method": {"name": "r²SCAN", "program": "dft", "known_error": "On alloys and other crystals with few anions or none in our tests, it missed measured formation enthalpies by 0.05 eV per atom and volumes by 1.5% on average. Its competing phases and elements may have used any of our builds. Put on one zero, their energies agreed within 0.13 meV per atom in nine of ten, but about one magnetic run in fifty ended in another state."}, "notes": ["A learned potential took the relaxation's first steps, and DFT finished it. No distortion of lower symmetry was looked for, except any that an order of spins or orbitals brings, so the crystal may be unstable against one.", "The hull is built from a list of measured and predicted phases of these elements, in the same method. Most of those were relaxed by a learned potential and then loosely by DFT, which in a few left the potential's cell as it was.", "In our tests the cohesive energies of 22 transition metals missed by 0.4 eV per atom on average, and a compound carries its elements' errors in proportion.", "The states at the Fermi level are averaged over about 0.1 eV.", "The formation energy is relative to hcp Y (ferromagnetic in r²SCAN, unlike the real metal; the moments lower that metal by about 40 meV per Y atom), hcp Sc (ferromagnetic in r²SCAN, unlike the real metal; the moments lower that metal by about 40 meV per Sc atom) and tetragonal In.", "r²SCAN can give a metal moments that are too large, or that the real one lacks, and can choose the wrong order."], "values": {"formation_energy_eV_per_atom": -0.568, "energy_above_hull_meV_per_atom": 20, "cohesive_energy_eV_per_atom": 3.8, "band_gap_eV": 0.0, "states_at_fermi_level_per_eV_per_atom": 0.6, "unenhanced_sommerfeld_coefficient_mJ_per_K2_per_mol_of_atoms": 1.42, "density_g_per_cm3": 6.19, "volume_Å3_per_atom": 24.38, "magnetic_order": "antiferromagnetic", "kind_of_order_is_decided_in_this_method": true, "net_moment_μB_per_formula_unit": 0.0, "dimensions_of_bonding": 3, "is_polar": false, "nearest_neighbours_Å": {"Sc–In": 3.23, "Y–In": 3.23}, "neighbours": {"Y": "8 In at 3.23 Å and 4 Sc at 3.32 Å [cuboctahedron]", "Sc": "8 In at 3.23 Å and 4 Y at 3.32 Å [cuboctahedron]", "In": "4 Y at 3.23 Å, 4 Sc at 3.23 Å and 4 In at 3.32 Å [cuboctahedron]"}, "lowest_mixture_of_other_formulas": [{"formula": "ScIn", "space_group": "P4/mmm", "share_of_atoms": 0.5, "formation_energy_eV_per_atom": -0.556, "structure_is_from": "the Materials Project"}, {"formula": "YIn", "space_group": "Cmcm", "share_of_atoms": 0.5, "formation_energy_eV_per_atom": -0.621, "structure_is_by_analogy": true}], "energy_above_that_mixture_meV_per_atom": 20}, "structure": {"cell": {"a": 4.695, "c": 4.425}, "sites": [["Y", "1a", 0, 0, 0], ["Sc", "1c", 0.5, 0.5, 0], ["In", "2e", 0, 0.5, 0.5]], "relaxed_in": "r²SCAN", "before_relaxation": {"source": "a calculated one from the Alexandria database", "space_group": "P4/mmm", "cell": {"a": 4.726, "c": 4.398}, "sites": [["Y", "1a", 0, 0, 0], ["Sc", "1c", 0.5, 0.5, 0], ["In", "2e", 0, 0.5, 0.5]]}}, "notes_on_the_results": {"notes": ["The YIn in the mixture lies 17 meV per atom below a measured form, which is in space group Pm-3m (COD 1539397).", "Another structure of this formula, one from Alexandria in space group Pmmm, lies 5 meV per atom below the crystal, which counts as a tie, and has nearly the same volume."]}, "run_times": {"relaxation_and_ground_state": ["The learned potential PET-MAD, first guess at the structure, which DFT may not use (4 atoms): 11 s on 4 vCPUs (AMD EPYC).", "r²SCAN single point, 12 runs: from 5 s (4 atoms, 320 k-points, light settings) to 26 s (8 atoms, 160 k-points, spin-polarised, light settings) on 4 vCPUs (AMD EPYC), summing to 2.5 min.", "r²SCAN single point (8 atoms, 1,152 k-points, spin-polarised): 14 s on 16 vCPUs (AMD EPYC).", "r²SCAN relaxation (4 atoms, 384 k-points, spin-polarised, 6 steps): 20 s on 4 vCPUs (AMD EPYC).", "r²SCAN relaxation, 2 runs (4 atoms, spin-polarised, 5 steps): 18 s (2,178 k-points) and 21 s (2,304 k-points) on 16 vCPUs (AMD EPYC).", "r²SCAN single point with band energies (8 atoms, 1,152 k-points, bands at 121 k-points, spin-polarised): 20 s on 16 vCPUs (AMD EPYC).", "Together these used 32 vCPU-minutes."]}}